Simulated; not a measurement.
{"formula": "Eu3Sb4S9", "space_group": "Pnma", "property": "a lanthanide's 4f levels, the gap with them, and whether a valence holds", "method": {"name": "r²SCAN+U on the 4f shell, starting from the crystal as relaxed in r²SCAN", "program": "our DFT code", "settings": {"U": 5, "valence": 2}, "run_in": "r²SCAN+U, with Eu²⁺ and U = 5 eV", "in_general": "The crystal is recalculated, unmoved, with U on the 4f electrons, their spins usually parallel, without spin–orbit coupling or multiplets. Gaps are mostly too narrow: at U = 5 eV, EuO gets 0.3 eV in its measured cell, against 0.9 measured (Steeneken, arXiv:1203.6771), and less if relaxed without U. Trivalent ions' 4f levels lie too low against anions' states (empty ones by 1.5–2.5 eV in four oxides), widening Ce³⁺'s gaps. Our DFT code or VASP gives the states and their weights on the 4f shell, and our own scripts steer the shell to its valence and read the levels from those weights.", "caveats": ["The ground state's runs didn't search the filling of the open d or f shell, so a state of lower energy, perhaps with a gap, may have been missed.", "The U of 5 eV was chosen here among published values, partly by the measured gaps of the lanthanides' sesquioxides, which may have included this crystal.", "With a divalent lanthanide this gap also depends on the program, since VASP's gaps at the same U were 0.3 to 0.7 eV narrower in tests."]}, "notes": ["4f levels: our DFT code calculated the crystal again in r²SCAN+U, with U − J = 5 eV on Eu's 4f electrons, which are in the valence, without spin–orbit coupling and without moving an atom. It started Eu as Eu²⁺, 4f⁷, with all 4f spins parallel."], "structure": {"cell": {"a": 16.271, "b": 4.006, "c": 24.175}, "sites": [["Eu", "4c", 0.0534, 0.25, 0.2321], ["Eu", "4c", 0.1234, 0.25, 0.0559], ["Eu", "4c", 0.3239, 0.25, 0.1769], ["Sb", "4c", 0.0931, 0.25, 0.8981], ["Sb", "4c", 0.1633, 0.25, 0.5106], ["Sb", "4c", 0.2538, 0.25, 0.8208], ["Sb", "4c", 0.4699, 0.25, 0.8886], ["S", "4c", 0.0425, 0.25, 0.7007], ["S", "4c", 0.1328, 0.25, 0.3434], ["S", "4c", 0.2501, 0.25, 0.5934], ["S", "4c", 0.2571, 0.25, 0.9696], ["S", "4c", 0.299, 0.25, 0.7244], ["S", "4c", 0.3594, 0.25, 0.3023], ["S", "4c", 0.4355, 0.25, 0.0759], ["S", "4c", 0.4373, 0.25, 0.4644], ["S", "4c", 0.4515, 0.25, 0.6365]], "relaxed_in": "r²SCAN", "starting_structure": "a measured one from the Crystallography Open Database"}, "values": {"band_gap_with_the_4f_electrons_by_r²SCAN+U_in_eV": 0.66, "position_of_the_highest_filled_4f_level_by_r²SCAN+U_in_eV": -0.3, "position_of_the_lowest_empty_4f_level_by_r²SCAN+U_in_eV": 9.8, "whether_the_4f_shell_keeps_its_valence_in_r²SCAN+U": true}, "notes_on_the_results": {"notes": ["The shell keeps that count.", "The highest filled 4f level is centred 0.3 eV below the top of the filled states that are less than half 4f, and the lowest empty one 9.8 eV above that top. The top of the valence band mixes 4f with other states, so the level from which these heights are measured can jump by over 1 eV between like crystals, whose heights shouldn't be compared.", "Band gap with the 4f electrons: 0.66 eV, from states that are 32% 4f to states that are 1% 4f.", "The spin moment on Eu is 6.90 μB, and the net spin moment 21.00 μB per formula unit."]}, "run_times": {"this_calculation": ["Our DFT code, r²SCAN+U ground state and band edges (64 atoms, 14 k-points, spin-polarised): 21 min on 32 vCPUs (AMD EPYC)."]}}